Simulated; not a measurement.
{"formula": "OsOF4", "space_group": "P2_12_12_1", "property": "relaxed structure and formation energy", "method": {"name": "r²SCAN+rVV10", "program": "our DFT code", "known_error": "On crystals of molecules or chains in our tests, it missed measured formation enthalpies by 0.07 eV per atom and volumes by 3% on average; but in 131 F-rich crystals, r²SCAN+rVV10, mostly without a U, made every volume smaller than the measured one, by 6% on average. Its competing phases and elements may have used any of our builds. Put on one zero, their energies agreed within 0.13 meV per atom in nine of ten, but about one magnetic run in fifty ended in another state."}, "notes": ["A learned potential took the relaxation's first steps, and DFT finished it. No distortion of lower symmetry was looked for, except any that an order of spins or orbitals brings, so the crystal may be unstable against one.", "The values with spin–orbit coupling rest on a further run, with no atom moved. All the others leave it out. In our tests on six compounds, our DFT code and VASP differed by 0.01 eV per atom on average in the coupling's effect on the formation energy.", "The hull is built from a list of measured and predicted phases of these elements, in the same method. Most of those were relaxed by a learned potential and then loosely by DFT, which in a few left the potential's cell as it was.", "In our tests the cohesive energies of 22 transition metals missed by 0.4 eV per atom on average, and a compound carries its elements' errors in proportion.", "A label such as Os1 counts that element's sites, in the structure's order.", "The formation energy is relative to hcp Os, O₂ molecules and F₂ molecules.", "A real form can lie above another if it is made at high pressure or temperature. DFT can also misrank two forms, as r²SCAN puts rutile above anatase, and hcp Co above bcc."], "caution": "Some of these results are doubtful; see the notes after them.", "values": {"formation_energy_eV_per_atom": -1.724, "energy_above_hull_meV_per_atom": 60, "cohesive_energy_eV_per_atom": 4.22, "band_gap_eV": 0.95, "gap_is_direct": true, "least_direct_gap_eV": 0.95, "density_g_per_cm3": 5.89, "volume_Å3_per_atom": 13.26, "magnetic_order": "none", "formation_energy_with_spin_orbit_eV_per_atom": -1.735, "band_gap_with_spin_orbit_eV": 0.97, "least_direct_gap_with_spin_orbit_eV": 0.97, "dimensions_of_bonding": 1, "is_polar": false, "nearest_neighbours_Å": {"Os–O": 1.64, "Os–F": 1.85}, "neighbours": {"Os1 and Os2": "1 O at 1.64 to 1.65 Å and 5 F at 1.85 to 2.07 Å [OsOF₅ octahedron, uneven bonds, angles 80 to 103°]", "O1 and O2": "1 Os at 1.64 to 1.65 Å", "F1, F2, F4, F5, F7 and F8": "1 Os at 1.85 to 1.86 Å", "F3 and F6": "2 Os at 2.04 to 2.07 Å (139 to 141° apart)"}, "shortest_distances_of_other_pairs_Å": {"Os–Os": 3.84}, "lowest_mixture_of_other_formulas": [{"formula": "OsOF5", "space_group": "Pna2_1", "share_of_atoms": 0.583, "formation_energy_eV_per_atom": -1.779, "structure_is_from": "the Materials Project"}, {"formula": "OsOF3", "space_group": "P2_12_12_1", "share_of_atoms": 0.417, "formation_energy_eV_per_atom": -1.774, "structure_is_by_analogy": true}], "energy_above_that_mixture_meV_per_atom": 52}, "structure": {"cell": {"a": 5.401, "b": 9.471, "c": 12.445}, "sites": [["Os", "4a", 0.114, 0.2318, 0.2942], ["Os", "4a", 0.1497, 0.4828, 0.988], ["O", "4a", 0.0792, 0.5735, 0.5297], ["O", "4a", 0.1445, 0.819, 0.2282], ["F", "4a", 0.0657, 0.8436, 0.464], ["F", "4a", 0.1094, 0.1022, 0.5488], ["F", "4a", 0.0909, 0.5749, 0.1356], ["F", "4a", 0.1288, 0.1124, 0.1756], ["F", "4a", 0.1365, 0.4021, 0.8519], ["F", "4a", 0.1551, 0.3437, 0.4327], ["F", "4a", 0.1296, 0.869, 0.8573], ["F", "4a", 0.1556, 0.651, 0.7291]], "relaxed_in": "r²SCAN+rVV10", "before_relaxation": {"source": "a calculated one from the Materials Project", "space_group": "P2_12_12_1", "cell": {"a": 5.786, "b": 9.823, "c": 13.157}, "sites": [["Os", "4a", 0.105, 0.2319, 0.3], ["Os", "4a", 0.1455, 0.4901, 0.9858], ["O", "4a", 0.1037, 0.5723, 0.5296], ["O", "4a", 0.1377, 0.8194, 0.225], ["F", "4a", 0.0699, 0.8616, 0.4656], ["F", "4a", 0.0892, 0.1119, 0.5527], ["F", "4a", 0.102, 0.5892, 0.1256], ["F", "4a", 0.1085, 0.1086, 0.1898], ["F", "4a", 0.128, 0.4061, 0.8573], ["F", "4a", 0.151, 0.3482, 0.4292], ["F", "4a", 0.1593, 0.87, 0.8624], ["F", "4a", 0.1749, 0.6615, 0.7311]]}}, "notes_on_the_results": {"notes": ["Through its 1 O and 5 F, each Os shares corners with 2 Os (Os–F–Os 139 to 141°).", "The strongest bonds, judged by their lengths, form chains, and the shortest contact between those is O–F at 2.62 Å.", "The crystal lies 60 meV per atom above another structure of this formula, one built by analogy with a form of WOF₄, in space group C2/m. That structure has a formation energy of −1.784 eV per atom and 12.3 Å³ per atom, and is listed with 24 atoms in its primitive cell. On its own mesh of k-points, that structure's gap is 0.2 eV in r²SCAN+rVV10 (a full calculation may find another magnetic order, and a gap that differs by about 1 eV).", "The relaxed crystal is itself among the listed phases, one from the Materials Project, and the Materials Project or the COD lists a sample in its space group.", "No moments survive from a start with parallel spins.", "The band gap is direct, at Γ.", "At its size, the gap in r²SCAN+rVV10 is typically 20 to 40% too narrow, by our tests, and can be under half the real one."]}, "run_times": {"relaxation_and_ground_state": ["The learned potential PET-MAD, first guess at the structure, which DFT may not use (48 atoms): 20 s on 4 vCPUs (Intel Xeon).", "Our DFT code, r²SCAN+rVV10 single point, 3 runs (48 atoms): from 53 s (24 k-points) to 87 s (16 k-points, spin-polarised) on 4 vCPUs (Intel Xeon 6975P-C), summing to 3.4 min.", "Our DFT code, r²SCAN+rVV10 relaxation (48 atoms, 45 k-points, 11 steps): 8 s on one H100 GPU.", "Our DFT code, r²SCAN+rVV10 relaxation (48 atoms, 60 k-points, 2 steps): 22 s on 16 vCPUs (AMD EPYC).", "Our DFT code, r²SCAN+rVV10 single point with band energies (48 atoms, 40 k-points, bands at 67 k-points): 5 s on one H100 GPU.", "Our DFT code, r²SCAN+rVV10 single point with band energies (48 atoms, 40 k-points, bands at 4 k-points): 25 s on 16 vCPUs (AMD EPYC).", "Our DFT code, r²SCAN+rVV10+SOC single point with band energies (48 atoms, 24 k-points, bands at 12 k-points): 5 s on one H100 GPU.", "Together these used 27 vCPU-minutes and 17 s of an H100."]}}